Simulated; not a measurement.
{"formula": "RbKTe2", "space_group": "P-62m", "property": "orbital make-up of the electronic states", "method": {"name": "r²SCAN+rVV10, with Löwdin's projections of the states", "program": "our DFT code", "known_error": "In our tests on 61 crystals, our DFT code and VASP agreed within 0.05 eV on a centre and 1 point on a share nine times in ten, but another choice of orbitals often changes a share by 10 to 60% of itself, and typically moves a centre by 0.1 eV, or by 0.3 for an early metal's d and 0.7 for a metal's p."}, "notes": ["Our DFT code projects the states on free atoms' orbitals, made orthogonal by Löwdin's method, and our own script averages over energy, so counts and shares are approximate.", "A shell's centre is the mean energy of the middle 80% of its filled states, over all its element's atoms, and its marks are the means around their 10% and 90% points. Its count includes its share of the bonds, so a formally empty shell has one too.", "Energies are from the valence-band top, and states are counted down to −17 eV. A shell may have gaps between its marks, so its centre is a mean and needn't be a level. Weight in a distant band can pull a mark far out, and the centre too.", "The shares of the highest filled and the lowest empty state are means over any states that are degenerate with them. Those within 0.3 eV can differ, since a flatter band nearby can outweigh that state.", "The rest of the states lies in shells that aren't named, such as most elements' outer s, or in no orbital, as between the atoms. Most metals' empty p shells aren't projected on, so their neighbours' counts and shares take in part of that weight.", "These states are calculated without spin–orbit coupling, which would split Rb 4p and Te 5p.", "The remaining notes are on the crystal's structure and ground state.", "Without spin–orbit coupling, a narrow gap in r²SCAN+rVV10 of a compound of Sb, Te, Hg or Tl can be too wide as well as too narrow.", "With spin–orbit coupling a gap in r²SCAN+rVV10 is usually too narrow, so it needn't be nearer the real one than the gap without."], "caution": "The crystal's structure or ground state is in some doubt; see the notes after the results.", "structure": {"cell": {"a": 9.736, "c": 6.492}, "sites": [["Rb", "3f", 0.3194, 0, 0], ["K", "3g", 0.655, 0, 0.5], ["Te", "2e", 0, 0, 0.2859], ["Te", "4h", "1/3", "2/3", 0.2178]], "relaxed_in": "r²SCAN+rVV10", "starting_structure": "a calculated one from the Open Quantum Materials Database"}, "values": {"filled_shells": {"Rb 4p": {"electrons_per_atom": 6.0, "centre_eV": -11.02, "lower_mark_eV": -11.4, "upper_mark_eV": -10.7}, "K 3p": {"electrons_per_atom": 6.0, "centre_eV": -14.12, "lower_mark_eV": -14.2, "upper_mark_eV": -14.1}, "Te 5s": {"electrons_per_atom": 1.8, "centre_eV": -10.18, "lower_mark_eV": -11.7, "upper_mark_eV": -8.6}, "Te 5p": {"electrons_per_atom": 4.8, "centre_eV": -1.55, "lower_mark_eV": -3.5, "upper_mark_eV": -0.3}}, "shares_within_0.3_eV_of_the_valence_band_top_percent": {"Te 5p": 97, "the rest": 3}, "shares_within_0.3_eV_of_the_conduction_band_bottom_percent": {"Te 5p": 84, "Te 5s": 10, "the rest": 6}, "shares_of_the_highest_filled_state_percent": {"Te 5p": 98, "the rest": 2}, "shares_of_the_lowest_empty_state_percent": {"Te 5p": 78, "Te 5s": 12, "the rest": 10}}, "ground_state": {"method": "r²SCAN+rVV10", "program": "our DFT code", "energy_above_hull_meV_per_atom": 37, "magnetic_order": "none"}, "notes_on_the_results": {"notes": ["The highest energy at which Rb 4p holds most of the states is −10.44 eV, and the next band begins 0.90 eV above that. The highest energy at which K 3p holds most of the states is −14.09 eV, and the next band begins 2.30 eV above that.", "The remaining notes are on the crystal's structure and ground state.", "Another structure of this formula, one from OQMD in space group P-62m too but with its atoms arranged differently, lies 9 meV per atom below the crystal."]}, "run_times": {"this_property": ["Our DFT code, r²SCAN+rVV10 single point with density of states (12 atoms, 80 k-points, 441-point k-mesh for the density of states): 71 s on 16 vCPUs (Intel Xeon)."]}}